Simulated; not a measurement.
{"material": "amorphous Si₇₆Ca₂₄ oxide", "family": "silicate glasses and oxynitrides", "design": {"base": "Si", "second": "Ca", "second_percent": 24, "third": null, "third_percent": 0, "fourth": null, "fourth_percent": 0, "nitrogen": 0}, "nominal_atomic_percent": {"Ca": 8.7, "O": 63.77, "Si": 27.54}, "method": "One cell of this glass, which learned potentials quenched from the melt and DFT then relaxed. One cell's values scatter about the glass's. Springs kept the hot anions from pairing. So fast a quench leaves more disorder than a real glass has, and the composition may really crystallise or unmix. VASP then calculated the cells in r²SCAN+rVV10 at one k-point, without spin. A cell counts as relaxed if no force is over 0.15 eV/Å. A learned potential proposes how the ions follow a strain or a field, and directions in which it slides are pinned. That can leave one cell's modulus a fifth too high. The moduli are Voigt's averages, an upper bound. Neighbours are counted within 1.32 times the cation's usual distance to its three nearest anions, and their means are over the cations. The mean bond length averages each kind of bond's median. The formation energy is from the elements' crystals and molecules, whose runs had their own cutoff and k-meshes, with no correction. The electrons' responses are plain r²SCAN's. The spectrum is of independent electrons on a finer mesh, with the empty bands raised by HSE06's shift. Tauc's line is fitted where α is 30,000 to 200,000 per cm, and no gap is given where it ends well below the cells' lowest transitions. The index is at 633 nm, from ε∞ in a finite field, with that spectrum's dispersion.", "check_against_measurements": {"summary": "Against measurements on dense films and bulk glasses of oxides and oxynitrides, this method's mean error, and its root-mean-square error in a change, were: density 1% low and 5% (45 cases); Young's modulus 18% low and 21% (29 cases); index 1% high and 3% (34 cases); dielectric constant κ 3% low and 37% (76 cases); Tauc gap 13% low and 23% (31 cases, and 1 with no value). Over amorphous materials of all sorts, they were 1% high and 2% for 50 bond lengths, and 1% high and 13% for 53 coordination numbers. No formation energy or thermal conductivity was compared.", "properties": {"density": {"bar": "met", "least_change_taken_as_resolved": "12%"}, "Young's modulus": {"bar": "missed, with an error in a change of 21% (23% among films), against a bar of 11% and 64% for predicting no change", "least_change_taken_as_resolved": "26%"}, "refractive index": {"bar": "missed, with an error in a change of 4.1% among films, against a bar of 3.5% and 19% for predicting no change", "least_change_taken_as_resolved": "7%"}, "dielectric constant κ": {"bar": "missed, with an error in a change of 37% (45% among films), against a bar of 15% and 90% for predicting no change", "least_change_taken_as_resolved": "57%"}, "Tauc gap": {"bar": "missed, with an error in a change of 23%, against a bar of 9% and 39% for predicting no change", "least_change_taken_as_resolved": "26%"}, "mean bond length": {"bar": "missed, with an error in a change of 2.7% among films, against a bar of 2% and 22% for predicting no change", "least_change_taken_as_resolved": "4%"}, "mean coordination number": {"bar": "missed, with an error in a change of 13% (15% among films), against a bar of 10% and 69% for predicting no change", "least_change_taken_as_resolved": "17%"}}}, "atoms_in_the_cell": {"Ca": 9, "O": 65, "Si": 28}, "density_g_per_cm3": 2.521, "youngs_modulus_gpa": 67.625, "mean_coordination": 4.405, "mean_bond_length_angstrom": 1.863, "formation_energy_ev_per_atom": -3.061, "static_dielectric_constant": 6.216, "refractive_index": 1.55, "tauc_gap_ev": 6.522, "bulk_modulus_gpa": 44.285, "shear_modulus_gpa": 27.148, "electronic_dielectric_constant": 2.37, "hse06_gap_between_levels_at_gamma_ev": 5.716, "failures": [], "structure_from_the_learned_potential": {"cubic_cell_side_angstrom": 11.34, "positions_angstrom": {"Ca": [[10.119, 8.462, 6.046], [6.799, 0.16, 9.45], [0.573, 2.418, 5.497], [2.834, 10.992, 10.103], [3.16, 7.33, 0.017], [3.81, 0.211, 5.793], [2.505, 8.005, 5.93], [0.941, 6.137, 3.517], [4.923, 8.237, 8.3]], "O": [[7.194, 8.415, 4.905], [7.044, 10.32, 0.043], [9.955, 8.743, 9.778], [8.574, 4.859, 8.712], [0.566, 8.141, 4.504], [9.329, 11.048, 8.499], [1.131, 9.933, 2.596], [10.335, 11.15, 10.916], [0.186, 4.438, 1.367], [9.818, 3.912, 10.835], [1.778, 7.37, 1.785], [7.805, 4.237, 4.091], [3.141, 4.181, 2.993], [10.726, 6.278, 10.945], [5.207, 0.93, 7.635], [10.296, 1.334, 6.498], [1.145, 2.572, 3.006], [7.698, 1.346, 7.469], [2.144, 1.718, 9.683], [8.17, 10.96, 4.363], [11.157, 8.645, 0.692], [5.044, 9.786, 9.89], [1.079, 7.805, 9.789], [2.976, 6.422, 4.4], [4.762, 8.639, 6.141], [8.992, 7.131, 7.319], [2.837, 9.212, 8.298], [9.992, 3.196, 3.131], [1.259, 3.398, 7.713], [3.602, 1.732, 2.154], [10.774, 10.494, 4.502], [6.912, 5.78, 5.929], [11.031, 5.487, 7.95], [2.094, 10.226, 5.095], [9.703, 11.202, 2.152], [6.051, 3.455, 6.967], [3.383, 4.014, 9.039], [4.927, 4.66, 4.775], [2.874, 2.027, 4.762], [5.022, 8.631, 3.498], [2.236, 5.872, 7.518], [2.329, 9.425, 0.28], [0.585, 8.362, 7.21], [9.297, 4.733, 6.21], [10.901, 1.858, 1.015], [7.778, 1.719, 3.296], [7.11, 7.393, 2.458], [5.816, 10.675, 4.989], [8.383, 1.318, 0.371], [4.541, 11.073, 0.676], [9.548, 2.326, 8.88], [5.188, 8.378, 0.877], [3.965, 6.584, 9.474], [5.829, 2.014, 0.7], [0.571, 10.293, 9.053], [4.754, 6.206, 2.437], [1.084, 4.214, 10.239], [5.786, 0.391, 2.84], [7.838, 3.622, 1.559], [0.75, 4.742, 5.53], [6.256, 1.652, 5.236], [9.205, 8.874, 3.254], [4.756, 5.66, 7.282], [7.386, 3.125, 10.277], [8.919, 6.586, 4.32]], "Si": [[11.021, 7.833, 10.648], [10.357, 10.319, 9.556], [1.291, 8.87, 8.522], [9.452, 10.467, 3.538], [6.254, 1.842, 6.838], [5.547, 9.849, 0.098], [8.342, 3.16, 3.047], [1.956, 3.197, 9.23], [5.691, 9.076, 4.928], [5.507, 7.648, 2.322], [9.452, 5.657, 7.589], [0.953, 4.921, 7.098], [3.577, 5.479, 8.402], [9.326, 1.219, 7.702], [6.809, 0.563, 4.126], [8.07, 7.824, 3.676], [5.64, 4.826, 6.216], [2.794, 2.601, 3.276], [1.304, 8.872, 1.384], [8.826, 3.567, 9.617], [0.888, 9.705, 4.183], [3.964, 5.415, 3.697], [11.17, 4.731, 11.108], [9.806, 0.684, 0.791], [11.226, 2.996, 2.087], [7.334, 2.55, 0.466], [8.256, 5.336, 5.158], [4.946, 0.988, 1.633]]}}, "structure_relaxed_by_dft": {"cubic_cell_side_angstrom": 11.293, "positions_angstrom": {"Ca": [[10.078, 8.494, 5.994], [6.735, 0.15, 9.347], [0.575, 2.423, 5.505], [2.832, 10.905, 10.027], [3.203, 7.163, 0.121], [3.807, 0.217, 5.776], [2.513, 7.965, 5.894], [0.878, 6.124, 3.523], [4.901, 8.177, 8.293]], "O": [[7.214, 8.363, 4.884], [7.03, 10.304, 0.021], [9.873, 8.706, 9.743], [8.502, 4.925, 8.723], [0.563, 8.14, 4.458], [9.266, 11.01, 8.441], [1.207, 9.912, 2.55], [10.297, 11.132, 10.831], [0.164, 4.425, 1.395], [9.777, 3.88, 10.784], [1.732, 7.306, 1.789], [7.771, 4.218, 4.109], [3.154, 4.146, 2.959], [10.657, 6.256, 10.94], [5.149, 0.96, 7.616], [10.254, 1.317, 6.451], [1.137, 2.566, 3.038], [7.636, 1.304, 7.36], [2.108, 1.683, 9.659], [8.164, 10.942, 4.366], [11.132, 8.654, 0.669], [5.042, 9.773, 9.812], [1.041, 7.74, 9.72], [2.938, 6.394, 4.358], [4.774, 8.527, 6.123], [8.983, 7.147, 7.263], [2.824, 9.144, 8.238], [9.927, 3.143, 3.128], [1.222, 3.39, 7.709], [3.578, 1.676, 2.194], [10.778, 10.509, 4.442], [6.899, 5.804, 5.91], [10.977, 5.479, 7.985], [2.125, 10.189, 5.07], [9.643, 11.161, 2.111], [6.057, 3.468, 6.923], [3.377, 3.965, 8.998], [4.926, 4.678, 4.741], [2.864, 2.049, 4.797], [5.044, 8.589, 3.481], [2.226, 5.848, 7.511], [2.39, 9.292, 0.239], [0.581, 8.285, 7.141], [9.256, 4.708, 6.238], [10.898, 1.842, 1.011], [7.683, 1.716, 3.273], [7.122, 7.333, 2.438], [5.828, 10.601, 5.026], [8.359, 1.36, 0.353], [4.507, 11.011, 0.654], [9.427, 2.359, 8.791], [5.206, 8.34, 0.854], [3.942, 6.54, 9.477], [5.789, 2.002, 0.745], [0.552, 10.224, 8.975], [4.722, 6.19, 2.388], [1.102, 4.207, 10.239], [5.759, 0.287, 2.829], [7.779, 3.642, 1.564], [0.712, 4.754, 5.531], [6.129, 1.645, 5.185], [9.205, 8.85, 3.245], [4.736, 5.648, 7.265], [7.305, 3.158, 10.242], [8.945, 6.539, 4.294]], "Si": [[10.957, 7.803, 10.604], [10.295, 10.273, 9.492], [1.276, 8.794, 8.462], [9.431, 10.453, 3.514], [6.194, 1.854, 6.786], [5.536, 9.811, 0.073], [8.277, 3.149, 3.044], [1.939, 3.172, 9.215], [5.703, 9.003, 4.928], [5.521, 7.613, 2.296], [9.411, 5.674, 7.591], [0.929, 4.921, 7.104], [3.565, 5.445, 8.389], [9.256, 1.22, 7.638], [6.762, 0.538, 4.119], [8.087, 7.776, 3.652], [5.629, 4.843, 6.188], [2.788, 2.582, 3.294], [1.333, 8.821, 1.353], [8.747, 3.593, 9.579], [0.925, 9.693, 4.133], [3.942, 5.398, 3.661], [11.116, 4.714, 11.084], [9.77, 0.699, 0.76], [11.178, 2.973, 2.103], [7.278, 2.56, 0.47], [8.245, 5.321, 5.161], [4.917, 0.942, 1.646]]}}, "run_times": ["melt and quench on the learned potential PET-MAD-S 1.6 (with VASP's single points, to correct its pressure), 6 runs (99 to 102 atoms): 4,184 to 11,567 s each on 4 vCPUs (AMD EPYC, Intel Xeon).", "r²SCAN+rVV10 relaxation in VASP, 6 runs (99 to 102 atoms): 287 to 3,941 s each on 16 vCPUs (AMD EPYC, Intel Xeon).", "r²SCAN response to a field in VASP, 4 runs (100 to 102 atoms): 1,080 to 2,523 s each on 16 vCPUs (AMD EPYC, Intel Xeon).", "r²SCAN response to a field in VASP (again, by damped steps, as the Born charges had missed their sum rule), 2 runs (102 atoms): 1,259 to 2,587 s each on 16 vCPUs (AMD EPYC, Intel Xeon).", "r²SCAN+rVV10 force constants in VASP, 4 runs (100 to 102 atoms): 637 to 745 s each on 16 vCPUs (AMD EPYC, Intel Xeon).", "r²SCAN+rVV10 elastic constants in VASP, 6 runs (99 to 102 atoms): 782 to 1,673 s each on 16 vCPUs (AMD EPYC, Intel Xeon).", "HSE06 levels in VASP, 4 runs (100 to 102 atoms): 142 to 242 s each on 16 vCPUs (AMD EPYC, Intel Xeon).", "r²SCAN optical spectrum in VASP, 4 runs (100 to 102 atoms): 709 to 1,102 s each on 16 vCPUs (AMD EPYC, Intel Xeon)."]}